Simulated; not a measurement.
{"formula": "SrCa2ZnF8", "space_group": "P2/m", "property": "electric field gradients and quadrupole couplings", "method": {"name": "r²SCAN", "program": "dft", "known_error": "In our tests on 74 crystals, 83 quadrupole couplings of various elements lay typically 10% from the measured ones, and within 25% four times in five, though small ones can be far off."}, "notes": ["The gradients are for atoms at rest. Vzz is the tensor's principal value of largest size. A coupling is the size of eQVzz/h, for the isotope's tabulated quadrupole moment Q (Stone, IAEA, INDC(NDS)-0833, 2021). A site's number counts its element's sites in the structure's order.", "The remaining notes are on the crystal's structure and ground state.", "The gap of a halide in r²SCAN is typically 25 to 35% too narrow, by our tests."], "caution": "Some of these results are doubtful; see the notes after them.", "structure": {"cell": {"a": 3.96, "b": 7.546, "c": 5.394, "beta": 94.49}, "sites": [["Sr", "1a", 0, 0, 0], ["Ca", "2l", 0.5, 0.2639, 0.5], ["Zn", "1b", 0, 0.5, 0], ["F", "2m", 0.4885, 0, 0.7345], ["F", "2n", 0.4381, 0.5, 0.2313], ["F", "4o", 0.0345, 0.2755, 0.753]], "relaxed_in": "r²SCAN", "starting_structure": "a calculated one from the Alexandria database"}, "values": {"sites": {"Sr": {"Vzz_1e21_V_per_m2": 2.05, "asymmetry": 0.74, "isotope": "87Sr", "quadrupole_coupling_size_MHz": 15.1, "highest_NQR_line_MHz": 2.41}, "Ca": {"Vzz_1e21_V_per_m2": 1.19, "asymmetry": 0.38, "isotope": "43Ca", "quadrupole_coupling_size_MHz": 1.18, "highest_NQR_line_MHz": 0.248}, "Zn": {"Vzz_1e21_V_per_m2": 5.01, "asymmetry": 0.82, "Vzz_axis": "at 77° to its shortest bond (to F)", "isotope": "67Zn", "quadrupole_coupling_size_MHz": 14.8, "highest_NQR_line_MHz": 4.02}, "F1": {"Vzz_1e21_V_per_m2": -1.23, "asymmetry": 0.94}, "F2": {"Vzz_1e21_V_per_m2": 5.34, "asymmetry": 0.06}, "F3": {"Vzz_1e21_V_per_m2": 3.75, "asymmetry": 0.38}}}, "ground_state": {"method": "r²SCAN", "program": "dft", "energy_above_hull_meV_per_atom": 68, "magnetic_order": "none"}, "notes_on_the_results": {"notes": ["Where the asymmetry is near 1, Vzz's sign and axis say little."]}, "run_times": {"this_property": ["r²SCAN single point with electric field gradients (12 atoms, 240 k-points): 16 s on 4 vCPUs (AMD EPYC)."]}}